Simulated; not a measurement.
{"formula": "WCr4Ru", "space_group": "F-43m", "property": "optical response and colour of a metal", "method": {"name": "r²SCAN", "program": "dft", "known_error": "In our tests on 21 metals, its reflectance near 633 nm missed the measured one by 4 percentage points in the median, but by 19 to 28 in copper, TiN and AuAl₂, and in an earlier test by 38 in VN."}, "notes": ["The spectrum is that of independent particles, without local fields or spin–orbit coupling. The free electrons' damping isn't calculated, but taken as 0.1 eV. The transitions between bands are smeared by 0.1 eV, and their lifetimes, which would smooth peaks and dips, are left out.", "A reflectance is a flat surface's at normal incidence, and the colour is that of its mirror reflection in daylight. They and ε are means over polarisations. The film is free-standing and has that mean ε, and the sunlight is AM1.5G. The sphere is far smaller than the wavelength, and a value for a range is a mean over photon energy.", "The lowest plasmon is taken as the first energy at which ε₁ rises through zero with an ε₂ under 2, or under 5 if that zero is sharp. The strongest peak of energy loss can lie far higher. Over 8 eV ε₁ often grazes zero, so the plasmon can be many eV wide, and another zero could have counted. Its energy hasn't been tested against measurement.", "The remaining notes are on the crystal's structure and ground state.", "r²SCAN puts the magnetic metals Cr, Fe and Co too low in energy beside many of their compounds, so one that has been made can seem unstable, most of all where that element is among its competing phases."], "values": {"unscreened_plasma_energy_of_free_electrons_eV": 3.61, "lowest_plasmon_eV": 10.73, "interband_onset_eV": null, "reflectance_percent": {"450 nm": 58, "550 nm": 67, "633 nm": 70, "650 nm": 70}, "permittivity_at_633_nm": {"ε1": -11, "ε2": 43}, "interband_ε2": {"0.5 eV": 119, "0.75 eV": 71, "1 eV": 49, "1.25 eV": 51, "1.5 eV": 59, "2 eV": 40, "3 eV": 22, "5 eV": 12}, "plasmonic_quality_−ε1/ε2_at_633_nm": 0.27, "colour_CIELAB": {"L*": 85, "a*": -1, "b*": 7, "C*": 7}, "sunlight_absorbed_by_an_opaque_piece_percent": 34, "daylight_through_a_10_nm_film_percent": 11, "absorption_of_a_small_sphere_in_water_um2_per_um3": {"400 to 700 nm": 9.2, "700 to 1350 nm": 2.4}, "mean_interband_ε2_from_800_to_2500_nm": 64}, "structure": {"cell": {"a": 6.695}, "sites": [["W", "4a", 0, 0, 0], ["Cr", "16e", 0.6267, 0.6267, 0.6267], ["Ru", "4c", 0.25, 0.25, 0.25]], "relaxed_in": "r²SCAN", "starting_structure": "a calculated one from the Alexandria database"}, "ground_state": {"method": "r²SCAN", "program": "dft", "energy_above_hull_meV_per_atom": 287, "magnetic_order": "none"}, "notes_on_the_results": {"notes": ["The mean ε₁ first rises through zero at 0.92 eV, but with an ε₂ of 58 that is too damped to count as a plasmon. The lowest zero that is sharp, or has little loss, is the plasmon at 10.73 eV.", "Up to 8 eV, the mean ε₂ of the transitions between bands has a local peak of 63 at 1.6 eV. It is already over 1 at 0.3 eV, the lowest energy that is looked at, so no onset is given. A clear window, in which it stays under 1 just above the plasmon, is looked for only where the plasmon lies under 5 eV.", "The absorption of a small sphere of it in water has no strong, clear peak between 0.5 and 5 eV, but rises to 26 μm² per μm³ by 5 eV. The sphere's plasmon needs ε₁ near −3.5 and a small ε₂."]}, "run_times": {"this_property": ["r²SCAN single point with independent-particle optics (6 atoms, 9×9×9 k-mesh, 100 bands, k·p interpolation between the k-points): 59 s on 4 vCPUs (Intel Xeon)."]}}